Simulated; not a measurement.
{"formula": "SrCuNiF6", "space_group": "C2", "property": "refractive index and optical absorption", "method": {"name": "r²SCAN+U by independent particles, moved to HSE06's gap, without excitons, local fields, phonons or spin–orbit coupling", "program": "dft", "known_error": "We have no test on magnets, and in our tests on 54 other crystals with direct gaps over 1.2 eV, it missed the refractive index measured below the gap by 3% on average."}, "notes": ["The onsets share the error of HSE06's gap. In our tests on 44 magnetic insulators of 3d metals, HSE06 missed the measured gap, mostly an edge of absorption, by 0.7 eV on average, and was usually too wide.", "The remaining notes are on the crystal's structure and ground state.", "r²SCAN+U can choose the wrong magnetic order, or give one to a crystal that really has none."], "caution": "Some of these results are doubtful; see the notes after them.", "values": {"refractive_index_at_long_wavelengths": 1.45, "electronic_permittivity": 2.09, "refractive_index_at_589_nm": 1.45, "refractive_index_at_589_nm_by_polarisation": {"at 41° from c": 1.43, "at 44° from a": 1.46, "along b": 1.47}, "birefringence_at_long_wavelengths": 0.033, "birefringence_at_589_nm": 0.036, "abbe_number": 93, "onset_of_direct_absorption_at_1_per_μm_eV": 5.38, "onset_above_band_gap_eV": 0.81, "onset_of_direct_absorption_at_10_per_μm_eV": 7.59, "direct_absorption_at_589_nm_per_μm": 0, "efficiency_of_an_ideal_solar_cell_0.5_μm_thick_by_direct_absorption_percent": 0.0}, "structure": {"cell": {"a": 5.41, "b": 8.868, "c": 5.253, "beta": 92.26}, "sites": [["Sr", "2a", 0, 0, 0], ["Cu", "2b", 0, 0.3266, 0.5], ["Ni", "2b", 0, 0.6634, 0.5], ["F", "4c", 0.1348, 0.4877, 0.7098], ["F", "4c", 0.1662, 0.8072, 0.7351], ["F", "4c", 0.1815, 0.1744, 0.6933]], "relaxed_in": "r²SCAN+U (U = 2.4 eV on Ni)", "starting_structure": "a calculated one from the Alexandria database"}, "ground_state": {"method": "r²SCAN+U", "program": "dft", "energy_above_hull_meV_per_atom": 42, "magnetic_order": "antiferromagnetic"}, "notes_on_the_results": {"notes": ["Every transition is moved up by 3.27 eV, which makes the least direct gap 4.57 eV, as in HSE06. That is also its band gap.", "The transition across r²SCAN+U's least direct gap is forbidden or nearly so: its Kane energy 2|p|²/m is under 0.01 eV. No transition at that point up to 3.0 eV higher has a mean Kane energy of 1 eV.", "Direct absorption that is under 1 per μm, but can still matter in a thick piece, begins at the least direct gap of 4.57 eV.", "Some polarisation reaches 1 per μm at 4.58 eV, and each has done so by 5.76 eV. But they don't all reach it at once until 6.14 eV.", "Up to 12 eV, the mean ε₂, smoothed, has peaks of 0.24 at 6.1 eV, 0.71 at 8.3 eV, 0.71 at 9.7 eV and 1.3 at 11.1 eV.", "The shift exceeds the gap that it corrects, so the strength of the absorption near the edge is uncertain. Where that absorption is strong, the index is uncertain too, even at long wavelengths. In a magnet one shift for all transitions is crude, and those within an ion's own shell, which colour many such crystals, are missing.", "The remaining notes are on the crystal's structure and ground state.", "The crystal has moments on Cu, which has no U, and in our tests on such compounds the gap in r²SCAN+U was typically a third of HSE06's."]}, "run_times": {"this_property": ["HSE06 single point (18 atoms, 32 k-points, spin-polarised): 47 s on 16 vCPUs (AMD EPYC).", "r²SCAN+U single point with independent-particle optics, 2 runs (18 atoms, 150 k-points, spin-polarised): 52 s (1 k-point for the optics, 44 empty bands) and 19 min (75 empty bands) on 16 vCPUs (AMD EPYC).", "Together these used 5.4 vCPU-hours."]}}